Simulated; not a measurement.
{"material": "amorphous As₃₅Se₄₅S₂₀", "family": "infrared chalcogenide glasses", "design": {"base": "Se", "second": "As", "second_percent": 35, "third": "S", "third_percent": 20, "fourth": null, "fourth_percent": 0}, "nominal_atomic_percent": {"As": 35.0, "S": 20.0, "Se": 45.0}, "method": "One cell of this glass, which learned potentials quenched from the melt and DFT then relaxed. One cell's values scatter about the glass's. The melts were cooled under a load, which was chosen to bring six trial glasses near their measured densities. So fast a quench leaves more disorder than a real glass has, and the composition may really crystallise or unmix. VASP then calculated the cells in r²SCAN+rVV10 at one k-point, without spin. A cell counts as relaxed if no force is over 0.15 eV/Å. A learned potential proposes how the ions follow a strain or a field, and directions in which it slides are pinned. That can leave one cell's modulus a fifth too high. The moduli are Voigt's averages, an upper bound. Neighbours are counted within 0.4 Å of the sum of their covalent radii but not across four-membered rings, and their means are over the atoms. The mean bond length averages each kind of bond's median. The formation energy is from the elements' crystals and molecules, whose runs had their own cutoff and k-meshes, with no correction. The electrons' responses are plain r²SCAN's. The spectrum is of independent electrons on a finer mesh, with the empty bands raised by HSE06's shift. Tauc's line is fitted where α is 100,000 to 400,000 per cm. The index is at 1550 nm, from that spectrum alone. The index leaves out the defects' absorption, below the Tauc gap or under 0.25 eV in r²SCAN. A nearly gapless cell's index can be a fifth from the others'.", "check_against_measurements": {"summary": "Against measurements on chalcogenide films and glasses, this method's mean error, and its root-mean-square error in a change, were: density 3% low and 4% (32 cases, and 1 with no value); Young's modulus 14% low and 20% (32 cases); index 7% high and 11% (18 cases); dielectric constant κ 4% high and 24% (8 cases, and 2 with no value); Tauc gap 22% low and 29% (27 cases). Over amorphous materials of all sorts, they were 1% high and 2% for 50 bond lengths, and 1% high and 13% for 53 coordination numbers. Between like materials the Tauc gap did no better than predicting no change. There were too few cases to judge dielectric constant κ. No formation energy or thermal conductivity was compared.", "properties": {"density": {"bar": "met", "least_change_taken_as_resolved": "10%"}, "Young's modulus": {"bar": "missed, with an error in a change of 20%, against a bar of 13% and 44% for predicting no change", "least_change_taken_as_resolved": "22%"}, "refractive index": {"bar": "missed, with an error in a change of 11%, against a bar of 3.5% and 22% for predicting no change", "least_change_taken_as_resolved": "13%"}, "mean bond length": {"bar": "missed, with an error in a change of 2.7% among films, against a bar of 2% and 22% for predicting no change", "least_change_taken_as_resolved": "4%"}, "mean coordination number": {"bar": "missed, with an error in a change of 13% (15% among films), against a bar of 10% and 69% for predicting no change", "least_change_taken_as_resolved": "17%"}}, "failed": {"Tauc gap, between like materials": "an error in a change of 29%, against a bar of 9% and 24% for predicting no change"}}, "atoms_in_the_cell": {"As": 34, "S": 20, "Se": 44}, "density_g_per_cm3": 3.964, "youngs_modulus_gpa": 14.945, "mean_coordination": 2.347, "mean_bond_length_angstrom": 2.369, "formation_energy_ev_per_atom": -0.042, "bulk_modulus_gpa": 11.644, "shear_modulus_gpa": 5.81, "failures": [], "structure_from_the_learned_potential": {"cubic_cell_side_angstrom": 14.023, "positions_angstrom": {"As": [[5.476, 9.325, 6.008], [7.549, 1.091, 9.199], [13.727, 1.071, 3.211], [13.154, 6.331, 0.806], [1.912, 1.476, 10.131], [6.783, 12.564, 2.761], [9.637, 13.275, 10.736], [3.8, 7.549, 8.953], [3.84, 0.292, 3.087], [11.519, 9.851, 7.509], [1.962, 1.209, 6.06], [13.523, 8.457, 12.353], [2.94, 8.182, 3.778], [13.749, 7.744, 6.311], [4.31, 3.784, 10.952], [11.944, 11.773, 0.276], [8.733, 10.5, 13.537], [13.042, 0.98, 13.856], [11.194, 3.36, 9.244], [4.129, 6.726, 0.897], [13.084, 3.2, 5.591], [0.932, 12.352, 11.381], [1.391, 12.73, 0.766], [8.847, 11.02, 5.977], [10.538, 3.474, 0.137], [1.574, 5.184, 8.218], [10.065, 4.958, 3.397], [1.024, 11.774, 7.72], [5.211, 10.591, 13.693], [6.796, 13.884, 6.255], [5.978, 12.31, 11.024], [8.3, 7.379, 5.201], [10.347, 5.913, 6.874], [4.295, 3.424, 1.813]], "S": [[9.828, 4.103, 5.548], [13.868, 8.864, 4.313], [8.072, 0.832, 11.378], [2.779, 1.703, 1.663], [4.856, 9.35, 3.812], [11.858, 7.458, 11.137], [9.095, 8.462, 12.587], [4.097, 6.714, 12.633], [12.715, 3.027, 0.672], [12.687, 8.507, 0.443], [5.79, 12.472, 4.786], [3.851, 5.429, 8.138], [10.364, 8.841, 10.999], [1.581, 9.933, 4.306], [7.05, 9.555, 0.644], [11.963, 1.494, 4.523], [6.972, 5.432, 13.676], [6.116, 12.624, 13.269], [0.193, 2.054, 7.236], [6.163, 6.758, 12.344]], "Se": [[8.283, 9.524, 4.144], [6.08, 0.727, 2.137], [6.154, 7.046, 6.277], [0.966, 13.575, 4.638], [4.982, 2.476, 12.895], [8.625, 0.76, 5.011], [8.127, 11.432, 10.328], [1.43, 7.321, 9.412], [2.705, 13.522, 7.654], [10.939, 13.992, 0.377], [11.206, 11.393, 5.724], [7.656, 3.477, 8.778], [6.346, 3.626, 4.839], [5.204, 10.03, 11.324], [12.288, 5.234, 8.216], [1.953, 3.578, 11.382], [5.571, 1.958, 6.358], [3.3, 8.981, 7.044], [10.201, 10.668, 1.527], [13.531, 11.798, 2.092], [0.737, 3.156, 3.846], [1.669, 10.933, 13.202], [12.583, 3.611, 11.185], [2.549, 4.953, 1.223], [2.567, 8.475, 1.387], [0.409, 6.269, 12.735], [9.247, 4.369, 10.251], [4.259, 4.344, 4.073], [1.899, 10.848, 9.769], [2.691, 13.936, 11.808], [9.722, 0.243, 8.526], [7.933, 6.122, 3.192], [9.063, 13.009, 3.538], [13.15, 13.092, 8.482], [9.265, 3.059, 2.174], [11.617, 7.18, 5.265], [3.327, 12.139, 2.063], [4.13, 2.02, 9.311], [1.18, 5.851, 5.885], [12.854, 1.271, 11.422], [7.139, 3.389, 12.805], [9.2, 9.335, 7.746], [11.961, 11.336, 9.484], [10.824, 5.845, 0.249]]}}, "structure_relaxed_by_dft": {"cubic_cell_side_angstrom": 14.08, "positions_angstrom": {"As": [[5.486, 9.346, 6.023], [7.463, 1.064, 9.192], [13.872, 1.034, 3.244], [13.298, 6.303, 0.777], [1.958, 1.499, 10.216], [6.907, 12.668, 2.704], [9.642, 13.388, 10.756], [3.701, 7.55, 8.917], [3.939, 0.278, 3.14], [11.556, 9.88, 7.697], [1.976, 1.21, 6.147], [13.643, 8.498, 12.442], [2.953, 8.211, 3.793], [13.693, 7.777, 6.127], [4.314, 3.819, 10.998], [12.007, 11.891, 0.319], [8.811, 10.58, 13.664], [13.085, 0.967, 13.78], [11.252, 3.42, 9.136], [4.123, 6.664, 0.942], [13.106, 3.099, 5.661], [0.957, 12.453, 11.488], [1.433, 12.815, 0.835], [8.891, 11.042, 6.052], [10.679, 3.479, 0.151], [1.409, 5.264, 8.235], [10.198, 4.964, 3.446], [1.038, 11.856, 7.805], [5.251, 10.645, 13.804], [6.795, 13.954, 6.193], [6.014, 12.342, 11.07], [8.301, 7.392, 5.215], [10.289, 5.963, 6.871], [4.284, 3.373, 1.814]], "S": [[9.869, 4.098, 5.555], [13.899, 8.64, 4.025], [7.973, 0.795, 11.384], [2.771, 1.654, 1.735], [4.851, 9.42, 3.827], [11.915, 7.528, 11.299], [9.14, 8.561, 12.674], [4.21, 6.767, 12.743], [12.89, 3.013, 0.562], [12.9, 8.501, 0.528], [5.842, 12.516, 4.677], [3.692, 5.461, 8.049], [10.452, 8.934, 11.122], [1.436, 9.866, 4.221], [7.111, 9.666, 0.717], [12.071, 1.377, 4.562], [7.0, 5.39, 13.885], [6.12, 12.676, 13.322], [0.183, 1.974, 7.336], [6.295, 6.812, 12.604]], "Se": [[8.279, 9.571, 4.201], [6.131, 0.786, 2.125], [6.126, 7.04, 6.239], [1.041, 13.604, 4.708], [5.084, 2.476, 12.871], [8.578, 0.855, 4.947], [8.164, 11.474, 10.413], [1.301, 7.454, 9.316], [2.746, 13.589, 7.732], [10.969, 0.03, 0.354], [11.276, 11.393, 5.853], [7.616, 3.461, 8.77], [6.365, 3.644, 4.808], [5.216, 10.064, 11.443], [12.251, 5.472, 8.281], [2.001, 3.533, 11.56], [5.652, 2.008, 6.377], [3.282, 9.027, 7.025], [10.312, 10.738, 1.568], [13.578, 11.88, 2.135], [0.759, 3.138, 3.972], [1.664, 11.025, 13.31], [12.61, 3.662, 11.104], [2.543, 4.873, 1.117], [2.593, 8.438, 1.393], [0.472, 6.286, 12.731], [9.272, 4.177, 10.264], [4.263, 4.324, 4.053], [1.859, 10.905, 9.862], [2.76, 13.984, 11.863], [9.693, 0.28, 8.542], [8.071, 6.17, 3.159], [9.165, 13.122, 3.593], [13.17, 13.176, 8.502], [9.446, 3.048, 2.204], [11.447, 7.347, 5.282], [3.324, 12.174, 2.157], [4.127, 2.096, 9.301], [1.033, 5.867, 5.859], [13.012, 1.352, 11.347], [7.232, 3.428, 12.858], [9.212, 9.354, 7.806], [11.982, 11.478, 9.602], [10.954, 5.863, 0.257]]}}, "run_times": ["melt and quench on a learned NEP in LAMMPS, and an anneal on PET-MAD-S 1.6, 6 runs (98 to 102 atoms): 1,254 to 1,806 s each on 4 vCPUs (AMD EPYC).", "r²SCAN+rVV10 relaxation in VASP, 6 runs (98 to 102 atoms): 497 to 2,151 s each on 16 vCPUs (AMD EPYC).", "r²SCAN response to a field in VASP, 4 runs (98 to 102 atoms): 1,956 to 2,791 s each on 16 vCPUs (AMD EPYC).", "r²SCAN+rVV10 force constants in VASP, 4 runs (98 to 102 atoms): 728 to 1,399 s each on 16 vCPUs (AMD EPYC).", "r²SCAN+rVV10 elastic constants in VASP, 6 runs (98 to 102 atoms): 788 to 1,705 s each on 16 vCPUs (AMD EPYC, Intel Xeon).", "HSE06 levels in VASP, 4 runs (98 to 102 atoms): 197 to 268 s each on 16 vCPUs (AMD EPYC).", "r²SCAN optical spectrum in VASP, 4 runs (98 to 102 atoms): 378 to 904 s each on 16 vCPUs (AMD EPYC, Intel Xeon)."]}